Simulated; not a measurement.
{"formula": "MgCoFe2Ti3(PO4)6", "space_group": "P1", "property": "Bader charges", "method": {"name": "r²SCAN+U (U = 2.3 eV on Co, 2.5 eV on Fe and 1.4 eV on Ti), with Bader's analysis of the density", "program": "our DFT code", "known_error": "In our tests on over 100 crystals, our DFT code's and VASP's mean charges of an element differed by 0.01 e in the median, and by about 0.3 e at most, in perchlorates, where our DFT code's match a calculation with all the electrons."}, "notes": ["Sites are numbered by element in the order of the structure's list, and are given only where an element's atoms differ by 0.05 e or more.", "A Bader charge is not an oxidation state: in a salt it's usually smaller, and in an alloy it also counts how the atoms share the space.", "Our own script averages the atoms' charges, and gives any maximum of the density on a bond between two like atoms of a non-metal or metalloid to those atoms.", "The remaining notes are on the crystal's structure and ground state.", "In our tests on oxides, the gap in r²SCAN with a U missed measured ones by 0.5 eV on average, and was about as often too wide as too narrow.", "r²SCAN+U can choose the wrong magnetic order, or give one to a crystal that really has none."], "caution": "The crystal's structure or ground state is in some doubt; see the notes after the results.", "values": {"mean_charges_e": {"Mg": 1.8, "Co": 1.51, "Fe": 1.53, "Ti": 2.27, "P": 3.9, "O": -1.52}, "charges_of_unlike_sites_e": {"Fe1": 1.55, "Fe2": 1.5, "Ti1": 2.14, "Ti2": 2.19, "Ti3": 2.47, "O1": -1.56, "O2": -1.52, "O3": -1.54, "O4": -1.48, "O5": -1.53, "O6": -1.57, "O7": -1.53, "O8": -1.52, "O9": -1.52, "O10": -1.53, "O11": -1.53, "O12": -1.53, "O13": -1.53, "O14": -1.53, "O15": -1.45, "O16": -1.52, "O17": -1.54, "O18": -1.53, "O19": -1.45, "O20": -1.52, "O21": -1.57, "O22": -1.53, "O23": -1.53, "O24": -1.46}, "mean_basin_volumes_Å3": {"Mg": 5.5, "Co": 9.6, "Fe": 10.7, "Ti": 7.7, "P": 2.8, "O": 15.3}}, "structure": {"cell": {"a": 8.421, "b": 8.556, "c": 8.515, "alpha": 61.48, "beta": 62.25, "gamma": 61.48}, "sites": [["Mg", "1a", 0.0011, 0.0008, 0.005], ["Co", "1a", 0.339, 0.3653, 0.3705], ["Fe", "1a", 0.4793, 0.5192, 0.5171], ["Fe", "1a", 0.7304, 0.3901, 0.1398], ["Ti", "1a", 0.1419, 0.1584, 0.1547], ["Ti", "1a", 0.6319, 0.6627, 0.6386], ["Ti", "1a", 0.8472, 0.876, 0.8536], ["P", "1a", 0.036, 0.4759, 0.7487], ["P", "1a", 0.2358, 0.975, 0.5598], ["P", "1a", 0.4492, 0.7753, 0.0367], ["P", "1a", 0.552, 0.2678, 0.9588], ["P", "1a", 0.7402, 0.0589, 0.4558], ["P", "1a", 0.9329, 0.5637, 0.2492], ["O", "1a", 0.0329, 0.2887, 0.9202], ["O", "1a", 0.0779, 0.9474, 0.755], ["O", "1a", 0.1019, 0.5053, 0.3044], ["O", "1a", 0.1596, 0.0302, 0.4016], ["O", "1a", 0.2337, 0.4603, 0.6046], ["O", "1a", 0.2491, 0.9218, 0.0688], ["O", "1a", 0.3013, 0.1212, 0.5371], ["O", "1a", 0.3826, 0.2101, 0.0201], ["O", "1a", 0.3889, 0.7794, 0.5677], ["O", "1a", 0.4718, 0.6052, 0.2194], ["O", "1a", 0.4894, 0.7076, 0.8835], ["O", "1a", 0.5415, 0.3278, 0.108], ["O", "1a", 0.5568, 0.4245, 0.7668], ["O", "1a", 0.5942, 0.2601, 0.4394], ["O", "1a", 0.6016, 0.8591, 0.9809], ["O", "1a", 0.6726, 0.91, 0.4875], ["O", "1a", 0.7451, 0.1047, 0.9345], ["O", "1a", 0.7388, 0.5849, 0.4059], ["O", "1a", 0.8171, 0.0048, 0.6125], ["O", "1a", 0.8858, 0.5163, 0.6723], ["O", "1a", 0.8922, 0.0863, 0.255], ["O", "1a", 0.9199, 0.7597, 0.091], ["O", "1a", 0.9464, 0.417, 0.1816], ["O", "1a", 0.9769, 0.6368, 0.8215]], "relaxed_in": "r²SCAN+U (U = 2.3 eV on Co, 2.5 eV on Fe and 1.4 eV on Ti)", "starting_structure": "a calculated one from the Materials Project"}, "ground_state": {"method": "r²SCAN+U", "program": "our DFT code", "energy_above_hull_meV_per_atom": 50, "magnetic_order": "ferrimagnetic", "kind_of_order_is_decided_in_this_method": false}, "notes_on_the_results": {"notes": ["The remaining notes are on the crystal's structure and ground state.", "The lowest calculated mixture of competing phases rests on the fitted energy of Co, with which that metal's compounds are usually off by 0.1 eV for each of its atoms, and seldom by over 0.3. Alloys and other metal-rich compounds of Co are left out in r²SCAN+U, and one of them might lower the mixture.", "The magnetic order is undecided, since the lowest states are too close to rank with confidence."]}, "run_times": {"this_property": ["Our DFT code, r²SCAN+U single point with Bader charges (37 atoms, 90 k-points, spin-polarised): 3.4 min on 16 vCPUs (AMD EPYC)."]}}